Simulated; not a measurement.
{"series": "Guests making the same hops into vacancies of amorphous Ru₇₀Ta₃₀, in which only the guest changes", "guest": "Zn", "host": "amorphous Ru₇₀Ta₃₀", "what": "One Zn atom on a site of Ru, hopping into a vacancy of that site's element beside it. A real glass needn't diffuse by vacancies, which can close up, above all when it's warm.", "method": "Plane-wave PAW DFT in our DFT code, in neutral cells at the host's own lattice, with a Gaussian smearing of 0.1 eV and no vibrational terms. r²SCAN relaxed the atoms to about 0.025 eV/Å, and ran climbing-image elastic bands to 0.06, at the one k-point (¼, ¼, ¼) and without the program's default test that a top has only one unstable direction. Its energies are single points with a search for lower electronic states, on a shifted 2×2×2 mesh, with a smooth cutoff centred on 510 eV, and are extrapolated to no smearing. PBEsol and RPBE have the same structures, scaled to the host's volume in that functional, with no relaxation or search of their own, so a very low barrier can come out negative. They start from r²SCAN's state, or for a foreign guest from V to Ni afresh, with a moment on it.", "search": "The learned potential PET-MAD-S 1.6 tried 24 random vacancies, each with up to three of its nearest like atoms. 16 stayed open at both ends of a hop with a barrier, and each took its easiest such hop. r²SCAN ran 12 of them for the host's own atom, and these are among those that it confirmed. So they aren't a fair sample of all its sites, and probably favour that atom over a guest. A guest starts from that atom's band. The potential also relaxed three bowed paths for it, and r²SCAN ran the lowest that went another way, if that was about as low. Other neighbours' hops, and the vacancy's way back round the guest, weren't tried.", "definitions": "The substitution energy is that of exchanging a host atom for the guest, with both elements as reservoirs. It and the binding count from any lower state to which the host relaxed once its atom was put back (host_settled_by_eV). A vacancy's formation energy is against its own element too. The binding is positive where the guest makes the vacancy cheaper to form. The barrier is the path's top over its start. The activation over the host's own atom is the guest's barrier, less that atom's on the same hop and less the binding. An element's reference is its crystal, relaxed in each functional: hexagonal close-packed Zn; hexagonal close-packed Ru. A rate is (kT/h) exp(−barrier/kT), with that prefactor assumed, for a guest that is already at the start. It ignores the hop back, and so is no rate of diffusion. Neighbours lie within 0.45 Å of the sum of the two covalent radii. Charges and volumes are Bader's, and are null where the program warned of unstable basins at or beside the guest, and for Be, whose charges proved erratic. Moments are Hirshfeld's, and in a host that is otherwise no magnet a small one on the cell alone may be an artefact. atoms_near lists those within 3.6 Å of the guest, by their x, y and z from it in Å. band is at the one k-point, and gives each image's distance of the guest from its start in Å, and its energy in eV. Of the other bands, an unfinished one was usually stopped as too high, so its top is no saddle, and one to no well ends under 0.05 eV below its top. band's_warnings are the program's own codes. estimated_change_at_a_relaxed_volume_eV comes from the pressures and the bulk modulus, and isn't included in any value.", "lab_check": "This missed its check. In 14 cases in glasses of metals alone, changes between guests in the main method's mean activation over the host's own atom were set against those in measured activation energies of diffusion (Hahn et al., 1987; Dörner and Mehrer, 1991; Sharma et al., 1994; Faupel et al., 2003). They were off by a mean of 0.28 eV, or 99% of their measured size, and 3 of the 6 over 0.3 eV had the right sign. No barrier, binding, substitution energy or vacancy's energy was checked by itself.", "known_errors": "Sites differ, and one guest's barriers in one host scatter by a median 60% of their mean. A missed path leaves a barrier too high. Twice as many bowed paths from another seed moved 48 barriers by a mean of 0.000 eV (0.0% of their mean size). Going from the one k-point to the mesh moved 1309 barriers of voids and vacancies by a mean of 0.05 eV (5% of their mean size), and a 3×3×3 mesh then moved 16 voids' barriers by a mean of 0.02 eV (1% of their mean size). VASP's r²SCAN, on the same structures, differed from 23 barriers by a mean of 0.005 eV (0.5% of their mean size). The test of a top's order left 13 voids' barriers unchanged, 12 of them in metallic glasses. Three more, in trial cells of nitrides, gave no comparison, as the repeat found a lower start. No larger cell was tried.", "the_host": {"cells": "3 periodic cells with no surface, chosen from four or five for a low energy and no strong Bragg peak, though so small a cell can be partly ordered or demixed. Learned potentials quenched them from the melt (NEP89, under 1 GPa, at about 100 K/ps; PET-MAD-S 1.6 at about 60 K/ps). The learned PET-MAD-S 1.6 annealed each briefly and kept whichever of 460 or more local disturbances, swaps of unlike atoms among them, lowered it, and r²SCAN relaxed it to about zero stress. Such a glass can still settle further, and a deposited film can be more porous, less pure or crystalline.", "atoms_in_a_cell": {"Ru": 70, "Ta": 30}, "in_r²SCAN_without_spin": {"density_g_cm3": 13.65, "one_cell's_rough_bulk_modulus_GPa": 280, "states_at_the_Fermi_level_per_eV_and_atom": 0.82, "mean_Bader_charges_e": {"Ru": -0.55, "Ta": 1.28}}}, "over_the_hops": {"on_Ru_sites": {"substitution_energy_eV": {"count": 4, "mean": {"r²SCAN": 0.08, "PBEsol": 0.09, "RPBE": 0.18}, "r²SCAN's_range": [-0.08, 0.24], "r²SCAN's_standard_error": 0.07, "methods'_agreement_beyond_0.05_eV": {"on_each_member's_sign": {"agree": 3, "disagree": 1}, "on_each_pair's_order": {"agree": 5, "disagree": 0, "too_close_to_tell": 1}}}, "binding_to_the_vacancy_eV": {"count": 4, "mean": {"r²SCAN": 0.19, "PBEsol": 0.22, "RPBE": 0.22}, "r²SCAN's_range": [0.13, 0.25], "r²SCAN's_standard_error": 0.03, "methods'_agreement_beyond_0.05_eV": {"on_each_member's_sign": {"agree": 4, "disagree": 0}, "on_each_pair's_order": {"agree": 3, "disagree": 0, "too_close_to_tell": 3}}}, "barrier_eV": {"count": 4, "mean": {"r²SCAN": 0.21, "PBEsol": 0.17, "RPBE": 0.14}, "r²SCAN's_range": [0.13, 0.35], "r²SCAN's_standard_error": 0.05, "methods'_agreement_beyond_0.05_eV": {"on_each_member's_sign": {"agree": 4, "disagree": 0}, "on_each_pair's_order": {"agree": 5, "disagree": 0, "too_close_to_tell": 1}}}, "activation_over_the_host's_own_atom_eV": {"count": 4, "mean": {"r²SCAN": -0.46, "PBEsol": -0.44, "RPBE": -0.47}, "r²SCAN's_range": [-0.71, -0.22], "r²SCAN's_standard_error": 0.1, "methods'_agreement_beyond_0.05_eV": {"on_each_member's_sign": {"agree": 4, "disagree": 0}, "on_each_pair's_order": {"agree": 5, "disagree": 0, "too_close_to_tell": 1}}}}}, "hops": [{"hop": 1, "cell": 1, "between_sites_of": "Ru", "barrier_eV": {"r²SCAN": 0.13, "PBEsol": 0.12, "RPBE": 0.08}, "end_over_start_eV": {"r²SCAN": -1.06, "PBEsol": -1.06, "RPBE": -1.02}, "substitution_energy_eV": {"r²SCAN": 0.07, "PBEsol": 0.11, "RPBE": 0.19}, "binding_to_the_vacancy_eV": {"r²SCAN": 0.25, "PBEsol": 0.3, "RPBE": 0.29}, "activation_over_the_host's_own_atom_eV": {"r²SCAN": -0.22, "PBEsol": -0.29, "RPBE": -0.28}, "barrier_of_the_host's_own_atom_eV": {"r²SCAN": 0.1, "PBEsol": 0.12, "RPBE": 0.08}, "vacancy's_formation_energy_with_no_guest_eV": {"r²SCAN": 2.26, "PBEsol": 2.39, "RPBE": 2.13}, "log10_of_the_hop's_rate_per_s": {"100 °C": {"r²SCAN": 11.2, "PBEsol": 11.3, "RPBE": 11.8, "spread": 0.6}, "400 °C": {"r²SCAN": 12.2, "PBEsol": 12.2, "RPBE": 12.6, "spread": 0.4}}, "in_r²SCAN": {"with_no_vacancy": {"distance_from_the_site_Å": 0.1, "neighbours": {"Ru": {"count": 7, "shortest_Å": 2.48, "mean_Å": 2.66}, "Ta": {"count": 4, "shortest_Å": 2.65, "mean_Å": 2.84}}, "charge_e": 0.01, "volume_Å³": 11.8, "moment_μB": 0.0}, "at_the_start": {"neighbours": {"Ru": {"count": 6, "shortest_Å": 2.45, "mean_Å": 2.73}, "Ta": {"count": 5, "shortest_Å": 2.74, "mean_Å": 2.93}}, "charge_e": -0.02, "volume_Å³": 13.6, "moment_μB": 0.0, "atoms_near": "Ru 2.42 -0.25 0.30; Ru -1.62 1.51 1.08; Ru -2.49 -0.01 -0.88; Ta -0.65 -0.90 -2.51; Ru -0.74 2.05 -1.70; Ta 0.21 -2.82 -0.17; Ta 1.23 2.58 -0.19; Ru 2.01 0.82 -2.00; Ta -2.18 -1.38 1.56; Ru 1.78 -1.78 -1.85; Ta 1.63 1.35 2.39; Ru -0.82 0.69 3.42; Ru -2.20 -2.64 -1.07"}, "at_the_top": {"neighbours": {"Ru": {"count": 4, "shortest_Å": 2.43, "mean_Å": 2.69}, "Ta": {"count": 5, "shortest_Å": 2.74, "mean_Å": 2.95}}, "charge_e": 0.02, "volume_Å³": 14.2, "moment_μB": 0.0, "atoms_near": "Ru 2.38 0.06 -0.47; Ru -1.65 1.77 0.34; Ta -2.28 -1.20 0.92; Ta 0.20 -2.64 -0.91; Ru -2.48 0.21 -1.52; Ta 1.67 1.64 1.75; Ru -0.80 0.92 2.68; Ta 1.20 2.78 -0.88; Ta -0.54 -0.54 -3.06; Ru -0.72 2.27 -2.40; Ru 2.49 -2.36 0.27; Ru 1.83 -1.58 -2.53; Ru -0.43 -3.29 1.27; Ru 2.05 1.05 -2.71"}, "moving_most_across_the_top": "the guest", "at_the_end": {"neighbours": {"Ru": {"count": 7, "shortest_Å": 2.56, "mean_Å": 2.68}, "Ta": {"count": 4, "shortest_Å": 2.79, "mean_Å": 2.9}}, "charge_e": 0.03, "volume_Å³": 12.7, "moment_μB": 0.0}, "jump_Å": 2.35, "neighbours_left_behind": 7, "other_atoms_that_moved_over_1_Å": [], "band": [[0.0, 0.0], [0.3, 0.05], [0.7, 0.11], [1.1, 0.05], [1.6, -0.42], [2.1, -0.97], [2.4, -1.14]], "moved_with_spin": false, "rise_in_the_cell's_pressure_from_start_to_top_GPa": 0.0, "estimated_change_at_a_relaxed_volume_eV": {"barrier": 0.0}}}, {"hop": 2, "cell": 1, "between_sites_of": "Ru", "barrier_eV": {"r²SCAN": 0.35, "PBEsol": 0.28, "RPBE": 0.27}, "end_over_start_eV": {"r²SCAN": 0.02, "PBEsol": -0.05, "RPBE": 0.04}, "substitution_energy_eV": {"r²SCAN": 0.08, "PBEsol": 0.1, "RPBE": 0.14}, "binding_to_the_vacancy_eV": {"r²SCAN": 0.13, "PBEsol": 0.14, "RPBE": 0.16}, "activation_over_the_host's_own_atom_eV": {"r²SCAN": -0.51, "PBEsol": -0.45, "RPBE": -0.49}, "barrier_of_the_host's_own_atom_eV": {"r²SCAN": 0.73, "PBEsol": 0.59, "RPBE": 0.6}, "vacancy's_formation_energy_with_no_guest_eV": {"r²SCAN": 1.23, "PBEsol": 1.34, "RPBE": 1.17}, "log10_of_the_hop's_rate_per_s": {"100 °C": {"r²SCAN": 8.1, "PBEsol": 9.1, "RPBE": 9.2, "spread": 1.1}, "400 °C": {"r²SCAN": 10.5, "PBEsol": 11.0, "RPBE": 11.1, "spread": 0.6}}, "in_r²SCAN": {"with_no_vacancy": {"distance_from_the_site_Å": 0.1, "neighbours": {"Ru": {"count": 8, "shortest_Å": 2.59, "mean_Å": 2.77}, "Ta": {"count": 3, "shortest_Å": 2.66, "mean_Å": 2.73}}, "charge_e": 0.07, "volume_Å³": 12.2, "moment_μB": 0.0}, "at_the_start": {"neighbours": {"Ru": {"count": 8, "shortest_Å": 2.65, "mean_Å": 2.84}, "Ta": {"count": 4, "shortest_Å": 2.67, "mean_Å": 2.9}}, "charge_e": 0.07, "volume_Å³": 13.4, "moment_μB": 0.0, "atoms_near": "Ru -1.15 1.85 1.51; Ru 1.99 -1.55 0.85; Ta -2.21 -0.93 -1.18; Ru 1.72 -1.08 -1.77; Ta 1.45 1.75 1.46; Ru -2.26 -0.62 1.58; Ru 0.12 -2.74 -0.71; Ru -0.78 0.52 -2.73; Ta -0.37 -2.29 1.92; Ru 2.91 0.74 -0.36; Ru 0.08 -0.05 3.13; Ta 1.45 1.64 -2.33"}, "at_the_top": {"neighbours": {"Ru": {"count": 5, "shortest_Å": 2.54, "mean_Å": 2.82}, "Ta": {"count": 4, "shortest_Å": 2.71, "mean_Å": 2.86}}, "charge_e": 0.11, "volume_Å³": 14.2, "moment_μB": 0.0, "atoms_near": "Ru -0.34 -0.36 -2.49; Ru -0.69 1.02 2.23; Ta 1.86 0.56 1.89; Ta -1.72 -1.91 -0.95; Ru -2.78 0.55 0.79; Ta 1.90 0.81 -2.13; Ru -1.71 -1.55 1.89; Ta -2.26 1.36 -1.46; Ru 2.03 -1.83 -1.46; Ru 3.41 -0.02 -0.18; Ru -0.04 3.42 -0.95; Ru 2.57 -2.30 0.98; Ru -1.76 3.03 0.78"}, "moving_most_across_the_top": "the guest", "at_the_end": {"neighbours": {"Ru": {"count": 7, "shortest_Å": 2.56, "mean_Å": 2.76}, "Ta": {"count": 4, "shortest_Å": 2.73, "mean_Å": 2.87}}, "charge_e": 0.05, "volume_Å³": 13.2, "moment_μB": 0.0}, "jump_Å": 2.07, "neighbours_left_behind": 7, "other_atoms_that_moved_over_1_Å": [], "band": [[0.0, 0.0], [0.1, 0.04], [0.1, 0.13], [0.3, 0.18], [0.6, 0.27], [1.0, 0.32], [1.4, 0.29], [1.7, 0.15], [2.0, 0.03], [2.1, -0.01], [2.1, -0.03]], "moved_with_spin": false, "rise_in_the_cell's_pressure_from_start_to_top_GPa": 0.11, "estimated_change_at_a_relaxed_volume_eV": {"barrier": 0.0}}}, {"hop": 3, "cell": 2, "between_sites_of": "Ru", "barrier_eV": {"r²SCAN": 0.22, "PBEsol": 0.19, "RPBE": 0.15}, "end_over_start_eV": {"r²SCAN": -0.76, "PBEsol": -0.83, "RPBE": -0.77}, "substitution_energy_eV": {"r²SCAN": 0.24, "PBEsol": 0.19, "RPBE": 0.31}, "binding_to_the_vacancy_eV": {"r²SCAN": 0.23, "PBEsol": 0.22, "RPBE": 0.27}, "activation_over_the_host's_own_atom_eV": {"r²SCAN": -0.71, "PBEsol": -0.59, "RPBE": -0.69}, "barrier_of_the_host's_own_atom_eV": {"r²SCAN": 0.7, "PBEsol": 0.56, "RPBE": 0.57}, "vacancy's_formation_energy_with_no_guest_eV": {"r²SCAN": 2.41, "PBEsol": 2.62, "RPBE": 2.3}, "log10_of_the_hop's_rate_per_s": {"100 °C": {"r²SCAN": 10.0, "PBEsol": 10.4, "RPBE": 10.9, "spread": 0.9}, "400 °C": {"r²SCAN": 11.5, "PBEsol": 11.7, "RPBE": 12.0, "spread": 0.5}}, "in_r²SCAN": {"with_no_vacancy": {"distance_from_the_site_Å": 0.1, "neighbours": {"Ru": {"count": 8, "shortest_Å": 2.49, "mean_Å": 2.58}, "Ta": {"count": 4, "shortest_Å": 2.68, "mean_Å": 3.12}}, "charge_e": 0.1, "volume_Å³": 11.2, "moment_μB": 0.0}, "at_the_start": {"neighbours": {"Ru": {"count": 7, "shortest_Å": 2.5, "mean_Å": 2.67}, "Ta": {"count": 2, "shortest_Å": 2.7, "mean_Å": 2.81}}, "charge_e": 0.12, "volume_Å³": 12.5, "moment_μB": 0.0, "atoms_near": "Ru -0.91 -1.87 -1.39; Ru -1.51 -0.56 1.95; Ru -0.34 2.06 1.54; Ru 1.27 -0.59 -2.19; Ru 1.18 -1.29 1.96; Ta 1.40 2.12 -0.90; Ru 2.75 -0.17 -0.01; Ta -1.11 0.89 -2.55; Ru 1.61 -2.59 -0.35; Ru -1.05 2.85 -0.82; Ta -0.76 -3.15 0.93; Ta 2.30 1.38 2.20"}, "at_the_top": {"neighbours": {"Ru": {"count": 6, "shortest_Å": 2.48, "mean_Å": 2.68}, "Ta": {"count": 2, "shortest_Å": 2.67, "mean_Å": 2.8}}, "charge_e": 0.16, "volume_Å³": 13.0, "moment_μB": 0.0, "atoms_near": "Ru 0.09 -2.15 -1.23; Ru -0.58 -0.89 2.25; Ru 0.63 1.81 1.68; Ru -0.14 2.55 -0.72; Ta -0.19 0.57 -2.61; Ru -1.99 1.81 0.94; Ta 2.27 1.70 -0.72; Ru 2.15 -0.86 -1.96; Ru 1.97 -1.52 1.93; Ru -2.14 -2.42 0.58; Ta -2.37 -1.64 -1.77; Ru -3.16 -0.35 1.55"}, "moving_most_across_the_top": "the guest", "at_the_end": {"neighbours": {"Ru": {"count": 7, "shortest_Å": 2.58, "mean_Å": 2.75}, "Ta": {"count": 3, "shortest_Å": 2.77, "mean_Å": 2.87}}, "charge_e": 0.07, "volume_Å³": 13.3, "moment_μB": 0.0}, "jump_Å": 1.96, "neighbours_left_behind": 5, "other_atoms_that_moved_over_1_Å": [], "band": [[0.0, 0.0], [0.0, 0.02], [0.3, 0.07], [0.2, 0.08], [0.0, 0.01], [0.3, 0.06], [1.0, 0.18], [1.6, 0.05], [2.1, -0.23], [2.2, -0.51], [2.0, -0.64]], "moved_with_spin": false, "rise_in_the_cell's_pressure_from_start_to_top_GPa": 0.01, "estimated_change_at_a_relaxed_volume_eV": {"barrier": 0.0}}}, {"hop": 4, "cell": 3, "between_sites_of": "Ru", "barrier_eV": {"r²SCAN": 0.14, "PBEsol": 0.09, "RPBE": 0.08}, "end_over_start_eV": {"r²SCAN": -0.46, "PBEsol": -0.51, "RPBE": -0.46}, "substitution_energy_eV": {"r²SCAN": -0.08, "PBEsol": -0.04, "RPBE": 0.07}, "binding_to_the_vacancy_eV": {"r²SCAN": 0.15, "PBEsol": 0.2, "RPBE": 0.18}, "activation_over_the_host's_own_atom_eV": {"r²SCAN": -0.41, "PBEsol": -0.44, "RPBE": -0.44}, "barrier_of_the_host's_own_atom_eV": {"r²SCAN": 0.39, "PBEsol": 0.33, "RPBE": 0.33}, "vacancy's_formation_energy_with_no_guest_eV": {"r²SCAN": 1.48, "PBEsol": 1.52, "RPBE": 1.36}, "log10_of_the_hop's_rate_per_s": {"100 °C": {"r²SCAN": 11.0, "PBEsol": 11.7, "RPBE": 11.9, "spread": 0.9}, "400 °C": {"r²SCAN": 12.1, "PBEsol": 12.5, "RPBE": 12.6, "spread": 0.5}}, "in_r²SCAN": {"with_no_vacancy": {"distance_from_the_site_Å": 0.1, "neighbours": {"Ru": {"count": 6, "shortest_Å": 2.5, "mean_Å": 2.61}, "Ta": {"count": 5, "shortest_Å": 2.55, "mean_Å": 2.79}}, "charge_e": -0.12, "volume_Å³": 11.9, "moment_μB": 0.0}, "at_the_start": {"neighbours": {"Ru": {"count": 5, "shortest_Å": 2.47, "mean_Å": 2.62}, "Ta": {"count": 5, "shortest_Å": 2.58, "mean_Å": 2.8}}, "charge_e": -0.14, "volume_Å³": 12.8, "moment_μB": 0.0, "atoms_near": "Ru -1.63 -1.62 -0.90; Ru 2.44 -0.36 0.50; Ru -1.00 1.74 1.53; Ta -0.63 1.29 -2.14; Ru 0.60 -2.53 0.29; Ta 0.75 -0.01 2.52; Ta 1.32 -1.51 -2.01; Ta 1.22 2.70 0.10; Ru 1.95 1.04 -2.01; Ta -2.82 0.98 -0.08"}, "at_the_top": {"neighbours": {"Ru": {"count": 5, "shortest_Å": 2.39, "mean_Å": 2.65}, "Ta": {"count": 5, "shortest_Å": 2.55, "mean_Å": 2.94}}, "charge_e": -0.06, "volume_Å³": 13.3, "moment_μB": 0.0, "atoms_near": "Ru -1.18 -1.27 -1.64; Ru -0.42 2.24 0.98; Ru 1.15 -2.20 -0.37; Ta 1.41 0.62 2.03; Ta -2.35 1.50 -0.59; Ta -0.04 1.57 -2.39; Ru 2.86 0.11 -0.10; Ru 0.28 -2.14 2.09; Ta -2.24 0.23 2.20; Ta 1.85 -1.01 -2.54"}, "moving_most_across_the_top": "the guest", "at_the_end": {"neighbours": {"Ru": {"count": 5, "shortest_Å": 2.55, "mean_Å": 2.65}, "Ta": {"count": 5, "shortest_Å": 2.73, "mean_Å": 2.9}}, "charge_e": -0.13, "volume_Å³": 13.6, "moment_μB": 0.0}, "jump_Å": 2.39, "neighbours_left_behind": 5, "other_atoms_that_moved_over_1_Å": [], "band": [[0.0, 0.0], [0.3, 0.08], [0.9, 0.18], [1.5, 0.04], [1.9, -0.21], [2.2, -0.37], [2.4, -0.45]], "moved_with_spin": false, "rise_in_the_cell's_pressure_from_start_to_top_GPa": -0.07, "estimated_change_at_a_relaxed_volume_eV": {"barrier": 0.0}}}], "run_times": ["r²SCAN relaxations and elastic bands in our DFT code, for a hop into a vacancy, 3 runs (99 atoms): 30 to 74 s each on one H200.", "searches for lower electronic states, and single points in r²SCAN, PBEsol and RPBE, in our DFT code, 6 runs (99 to 100 atoms): 44 to 164 s each on one H200.", "a search for paths on the learned potential PET-MAD-S 1.6, 4 runs (99 atoms): 161 to 388 s each on 4 vCPUs (Intel Xeon).", "r²SCAN relaxations and elastic bands in our DFT code, for a hop into a vacancy, 5 runs (99 atoms): 30 to 55 s each on one H100.", "searches for lower electronic states, and single points in r²SCAN, PBEsol and RPBE, in our DFT code, 9 runs (99 to 100 atoms): 46 to 161 s each on one H100.", "r²SCAN relaxations in our DFT code, of a guest on the host's site, 4 runs (100 atoms): 217 to 1,211 s each on 8 vCPUs (AMD EPYC, Intel Xeon).", "r²SCAN relaxation of an element's crystal in our DFT code, 2 runs (2 atoms): 9 to 12 s each on 8 vCPUs (AMD EPYC).", "PBEsol relaxation of an element's crystal in our DFT code, 2 runs (2 atoms): 6 to 9 s each on 8 vCPUs (AMD EPYC).", "RPBE relaxation of an element's crystal in our DFT code, 2 runs (2 atoms): 7 to 8 s each on 8 vCPUs (AMD EPYC)."]}